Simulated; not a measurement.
{"series": "dissociative adsorption, as the crystal changes (reaction: Al(CH₃)₃(g) → Al(CH₃)₂* + CH₃*; face: (110); cover of the other sites: none; site: two bonded surface atoms)", "what_changes": "the crystal", "about": "These values are gathered from the members' own records, and the series may have further members that aren't given here. A pair of members is compared in the methods that have both. The methods disagree on it if two put it in opposite orders, each by more than any stated margin, and it's otherwise too close to tell if one is within that margin. Signs are counted likewise. A percentage is null where the mean size is within the margin. Agreement between methods doesn't show that they're right.", "quantities": [{"quantity": "the barrier from the lowest earlier minimum on the surface to the saddle, in eV", "methods_and_checks": ["Plane-wave PAW DFT on slabs in VASP 6.6.1, with no zero-point terms. A learned potential proposed the structures, r²SCAN+rVV10 converged them, and any other method is a single point on those. This sort of step missed our check against measurements. Against 3 measured activation energies of hydrides' and HCl's sticking on Si(001) and Ge(001), with zero-point terms added and the lowest of our mechanisms for each, r²SCAN+rVV10 was off by 0.33 eV on average (98% of their mean size), and too low in each. On the same structures the error was 0.26 eV (77%) in HSE06-D3(BJ), 0.21 eV (62%) in rev-vdW-DF2, 0.19 eV (57%) in RPBE. An apparent activation energy of sticking is only a rough measure of the saddle's energy from the gas. These checks, and any counts of repeated searches, are from calculations in our DFT code, another code. On our DFT code's structures for 81 cases, VASP's barriers and energies differed from that code's by a mean 0.016 eV in r²SCAN+rVV10 (1.4% of their mean size), by 0.009 eV or less in HSE06-D3(BJ) and RPBE (under 1%), and by 0.031 eV in rev-vdW-DF2 (3%). In the 38 quickest of 64 cases that were repeated whole, r²SCAN+rVV10's values differed by a median 0.013 eV (1%). But three of those searches ended with another path or site, and had values up to fourfold, or 1.5 eV, apart. RPBE has no dispersion term, so can put a state that dispersion binds, as it does a large adsorbed molecule, far too high. The methods' agreement is therefore also counted without it."], "members": [{"member": "GaP, at two bonded surface atoms (bare Ga and bare P)", "note": "In its lowest product a fragment is also bonded to a further atom of the surface, and other members may have missed such a form.", "r²SCAN+rVV10": 0.08, "HSE06-D3(BJ)": 0.06, "rev-vdW-DF2": 0.07, "RPBE": -0.08}, {"member": "InP, at two bonded surface atoms (bare In and bare P)", "note": "In its lowest product a fragment is also bonded to a further atom of the surface, and other members may have missed such a form.", "r²SCAN+rVV10": 0.47, "HSE06-D3(BJ)": 0.41, "rev-vdW-DF2": 0.42, "RPBE": 0.19}], "agreement": {"margin": 0.03, "all methods but RPBE": {"on_each_member's_sign": {"agree": 2, "disagree": 0}, "on_each_pair's_order": {"agree": 1, "disagree": 0}}, "all methods": {"on_each_member's_sign": {"agree": 1, "disagree": 1}, "on_each_pair's_order": {"agree": 1, "disagree": 0}}, "HSE06-D3(BJ) against r²SCAN+rVV10": {"on_each_member's_sign": {"agree": 2, "disagree": 0}, "on_each_pair's_order": {"agree": 1, "disagree": 0}, "mean_difference": -0.04, "mean_absolute_difference_as_percent_of_the_mean_size": 14.5, "mean_absolute_difference_in_changes_between_members_as_percent_of_their_mean_size": 10.3}, "rev-vdW-DF2 against r²SCAN+rVV10": {"on_each_member's_sign": {"agree": 2, "disagree": 0}, "on_each_pair's_order": {"agree": 1, "disagree": 0}, "mean_difference": -0.03, "mean_absolute_difference_as_percent_of_the_mean_size": 10.9, "mean_absolute_difference_in_changes_between_members_as_percent_of_their_mean_size": 10.3}, "RPBE against r²SCAN+rVV10": {"on_each_member's_sign": {"agree": 1, "disagree": 1}, "on_each_pair's_order": {"agree": 1, "disagree": 0}, "mean_difference": -0.22, "mean_absolute_difference_as_percent_of_the_mean_size": 80.0, "mean_absolute_difference_in_changes_between_members_as_percent_of_their_mean_size": 30.8}}}, {"quantity": "the largest rise on the whole way from the reactants to the products, any desorption included, in eV", "methods_and_checks": ["Plane-wave PAW DFT on slabs in VASP 6.6.1, with no zero-point terms. A learned potential proposed the structures, r²SCAN+rVV10 converged them, and any other method is a single point on those. This sort of step missed our check against measurements. Against 3 measured activation energies of hydrides' and HCl's sticking on Si(001) and Ge(001), with zero-point terms added and the lowest of our mechanisms for each, r²SCAN+rVV10 was off by 0.33 eV on average (98% of their mean size), and too low in each. On the same structures the error was 0.26 eV (77%) in HSE06-D3(BJ), 0.21 eV (62%) in rev-vdW-DF2, 0.19 eV (57%) in RPBE. An apparent activation energy of sticking is only a rough measure of the saddle's energy from the gas. These checks, and any counts of repeated searches, are from calculations in our DFT code, another code. On our DFT code's structures for 81 cases, VASP's barriers and energies differed from that code's by a mean 0.016 eV in r²SCAN+rVV10 (1.4% of their mean size), by 0.009 eV or less in HSE06-D3(BJ) and RPBE (under 1%), and by 0.031 eV in rev-vdW-DF2 (3%). In the 38 quickest of 64 cases that were repeated whole, r²SCAN+rVV10's values differed by a median 0.013 eV (1%). But three of those searches ended with another path or site, and had values up to fourfold, or 1.5 eV, apart. RPBE has no dispersion term, so can put a state that dispersion binds, as it does a large adsorbed molecule, far too high. The methods' agreement is therefore also counted without it."], "members": [{"member": "GaP, at two bonded surface atoms (bare Ga and bare P)", "note": "In its lowest product a fragment is also bonded to a further atom of the surface, and other members may have missed such a form.", "r²SCAN+rVV10": 0.08, "HSE06-D3(BJ)": 0.06, "rev-vdW-DF2": 0.08, "RPBE": 0.0}, {"member": "InP, at two bonded surface atoms (bare In and bare P)", "note": "In its lowest product a fragment is also bonded to a further atom of the surface, and other members may have missed such a form.", "r²SCAN+rVV10": 0.47, "HSE06-D3(BJ)": 0.41, "rev-vdW-DF2": 0.42, "RPBE": 0.19}], "agreement": {"margin": 0.03, "all methods but RPBE": {"on_each_member's_sign": {"agree": 2, "disagree": 0}, "on_each_pair's_order": {"agree": 1, "disagree": 0}}, "all methods": {"on_each_member's_sign": {"agree": 1, "disagree": 0, "too_close_to_tell": 1}, "on_each_pair's_order": {"agree": 1, "disagree": 0}}, "HSE06-D3(BJ) against r²SCAN+rVV10": {"on_each_member's_sign": {"agree": 2, "disagree": 0}, "on_each_pair's_order": {"agree": 1, "disagree": 0}, "mean_difference": -0.04, "mean_absolute_difference_as_percent_of_the_mean_size": 14.5, "mean_absolute_difference_in_changes_between_members_as_percent_of_their_mean_size": 10.3}, "rev-vdW-DF2 against r²SCAN+rVV10": {"on_each_member's_sign": {"agree": 2, "disagree": 0}, "on_each_pair's_order": {"agree": 1, "disagree": 0}, "mean_difference": -0.025, "mean_absolute_difference_as_percent_of_the_mean_size": 9.1, "mean_absolute_difference_in_changes_between_members_as_percent_of_their_mean_size": 12.8}, "RPBE against r²SCAN+rVV10": {"on_each_member's_sign": {"agree": 1, "disagree": 0, "too_close_to_tell": 1}, "on_each_pair's_order": {"agree": 1, "disagree": 0}, "mean_difference": -0.18, "mean_absolute_difference_as_percent_of_the_mean_size": 65.5, "mean_absolute_difference_in_changes_between_members_as_percent_of_their_mean_size": 51.3}}}, {"quantity": "the saddle's energy from the gas, in eV", "methods_and_checks": ["Plane-wave PAW DFT on slabs in VASP 6.6.1, with no zero-point terms. A learned potential proposed the structures, r²SCAN+rVV10 converged them, and any other method is a single point on those. This sort of step missed our check against measurements. Against 3 measured activation energies of hydrides' and HCl's sticking on Si(001) and Ge(001), with zero-point terms added and the lowest of our mechanisms for each, r²SCAN+rVV10 was off by 0.33 eV on average (98% of their mean size), and too low in each. On the same structures the error was 0.26 eV (77%) in HSE06-D3(BJ), 0.21 eV (62%) in rev-vdW-DF2, 0.19 eV (57%) in RPBE. An apparent activation energy of sticking is only a rough measure of the saddle's energy from the gas. These checks, and any counts of repeated searches, are from calculations in our DFT code, another code. On our DFT code's structures for 81 cases, VASP's barriers and energies differed from that code's by a mean 0.016 eV in r²SCAN+rVV10 (1.4% of their mean size), by 0.009 eV or less in HSE06-D3(BJ) and RPBE (under 1%), and by 0.031 eV in rev-vdW-DF2 (3%). In the 38 quickest of 64 cases that were repeated whole, r²SCAN+rVV10's values differed by a median 0.013 eV (1%). But three of those searches ended with another path or site, and had values up to fourfold, or 1.5 eV, apart. RPBE has no dispersion term, so can put a state that dispersion binds, as it does a large adsorbed molecule, far too high. The methods' agreement is therefore also counted without it."], "members": [{"member": "GaP, at two bonded surface atoms (bare Ga and bare P)", "note": "In its lowest product a fragment is also bonded to a further atom of the surface, and other members may have missed such a form.", "r²SCAN+rVV10": -1.25, "HSE06-D3(BJ)": -1.42, "rev-vdW-DF2": -1.07, "RPBE": -0.17}, {"member": "InP, at two bonded surface atoms (bare In and bare P)", "note": "In its lowest product a fragment is also bonded to a further atom of the surface, and other members may have missed such a form.", "r²SCAN+rVV10": -0.99, "HSE06-D3(BJ)": -1.15, "rev-vdW-DF2": -0.81, "RPBE": -0.01}], "agreement": {"margin": 0.03, "all methods but RPBE": {"on_each_member's_sign": {"agree": 2, "disagree": 0}, "on_each_pair's_order": {"agree": 1, "disagree": 0}}, "all methods": {"on_each_member's_sign": {"agree": 1, "disagree": 0, "too_close_to_tell": 1}, "on_each_pair's_order": {"agree": 1, "disagree": 0}}, "HSE06-D3(BJ) against r²SCAN+rVV10": {"on_each_member's_sign": {"agree": 2, "disagree": 0}, "on_each_pair's_order": {"agree": 1, "disagree": 0}, "mean_difference": -0.165, "mean_absolute_difference_as_percent_of_the_mean_size": 14.7, "mean_absolute_difference_in_changes_between_members_as_percent_of_their_mean_size": 3.8}, "rev-vdW-DF2 against r²SCAN+rVV10": {"on_each_member's_sign": {"agree": 2, "disagree": 0}, "on_each_pair's_order": {"agree": 1, "disagree": 0}, "mean_difference": 0.18, "mean_absolute_difference_as_percent_of_the_mean_size": 16.1, "mean_absolute_difference_in_changes_between_members_as_percent_of_their_mean_size": 0.0}, "RPBE against r²SCAN+rVV10": {"on_each_member's_sign": {"agree": 1, "disagree": 0, "too_close_to_tell": 1}, "on_each_pair's_order": {"agree": 1, "disagree": 0}, "mean_difference": 1.03, "mean_absolute_difference_as_percent_of_the_mean_size": 92.0, "mean_absolute_difference_in_changes_between_members_as_percent_of_their_mean_size": 38.5}}}, {"quantity": "the adsorption energy, in eV", "methods_and_checks": ["Plane-wave PAW DFT on slabs in VASP 6.6.1, with no zero-point terms. A learned potential proposed the structures, r²SCAN+rVV10 converged them, and any other method is a single point on those. This sort of step missed our check against measurements. Against 3 measured activation energies of hydrides' and HCl's sticking on Si(001) and Ge(001), with zero-point terms added and the lowest of our mechanisms for each, r²SCAN+rVV10 was off by 0.33 eV on average (98% of their mean size), and too low in each. On the same structures the error was 0.26 eV (77%) in HSE06-D3(BJ), 0.21 eV (62%) in rev-vdW-DF2, 0.19 eV (57%) in RPBE. An apparent activation energy of sticking is only a rough measure of the saddle's energy from the gas. These checks, and any counts of repeated searches, are from calculations in our DFT code, another code. On our DFT code's structures for 81 cases, VASP's barriers and energies differed from that code's by a mean 0.016 eV in r²SCAN+rVV10 (1.4% of their mean size), by 0.009 eV or less in HSE06-D3(BJ) and RPBE (under 1%), and by 0.031 eV in rev-vdW-DF2 (3%). In the 38 quickest of 64 cases that were repeated whole, r²SCAN+rVV10's values differed by a median 0.013 eV (1%). But three of those searches ended with another path or site, and had values up to fourfold, or 1.5 eV, apart. RPBE has no dispersion term, so can put a state that dispersion binds, as it does a large adsorbed molecule, far too high. The methods' agreement is therefore also counted without it."], "members": [{"member": "GaP, at two bonded surface atoms (bare Ga and bare P)", "note": "In its lowest product a fragment is also bonded to a further atom of the surface, and other members may have missed such a form.", "r²SCAN+rVV10": -1.33, "HSE06-D3(BJ)": -1.47, "rev-vdW-DF2": -1.14, "RPBE": -0.07}, {"member": "InP, at two bonded surface atoms (bare In and bare P)", "note": "In its lowest product a fragment is also bonded to a further atom of the surface, and other members may have missed such a form.", "r²SCAN+rVV10": -1.45, "HSE06-D3(BJ)": -1.57, "rev-vdW-DF2": -1.23, "RPBE": -0.21}], "agreement": {"margin": 0.03, "all methods but RPBE": {"on_each_member's_sign": {"agree": 2, "disagree": 0}, "on_each_pair's_order": {"agree": 1, "disagree": 0}}, "all methods": {"on_each_member's_sign": {"agree": 2, "disagree": 0}, "on_each_pair's_order": {"agree": 1, "disagree": 0}}, "HSE06-D3(BJ) against r²SCAN+rVV10": {"on_each_member's_sign": {"agree": 2, "disagree": 0}, "on_each_pair's_order": {"agree": 1, "disagree": 0}, "mean_difference": -0.13, "mean_absolute_difference_as_percent_of_the_mean_size": 9.4, "mean_absolute_difference_in_changes_between_members_as_percent_of_their_mean_size": 16.7}, "rev-vdW-DF2 against r²SCAN+rVV10": {"on_each_member's_sign": {"agree": 2, "disagree": 0}, "on_each_pair's_order": {"agree": 1, "disagree": 0}, "mean_difference": 0.205, "mean_absolute_difference_as_percent_of_the_mean_size": 14.7, "mean_absolute_difference_in_changes_between_members_as_percent_of_their_mean_size": 25.0}, "RPBE against r²SCAN+rVV10": {"on_each_member's_sign": {"agree": 2, "disagree": 0}, "on_each_pair's_order": {"agree": 1, "disagree": 0}, "mean_difference": 1.25, "mean_absolute_difference_as_percent_of_the_mean_size": 89.9, "mean_absolute_difference_in_changes_between_members_as_percent_of_their_mean_size": 16.7}}}, {"quantity": "the reaction energy, in eV", "methods_and_checks": ["Plane-wave PAW DFT on slabs in VASP 6.6.1, with no zero-point terms. A learned potential proposed the structures, r²SCAN+rVV10 converged them, and any other method is a single point on those. This sort of step missed our check against measurements. Against 3 measured activation energies of hydrides' and HCl's sticking on Si(001) and Ge(001), with zero-point terms added and the lowest of our mechanisms for each, r²SCAN+rVV10 was off by 0.33 eV on average (98% of their mean size), and too low in each. On the same structures the error was 0.26 eV (77%) in HSE06-D3(BJ), 0.21 eV (62%) in rev-vdW-DF2, 0.19 eV (57%) in RPBE. An apparent activation energy of sticking is only a rough measure of the saddle's energy from the gas. These checks, and any counts of repeated searches, are from calculations in our DFT code, another code. On our DFT code's structures for 81 cases, VASP's barriers and energies differed from that code's by a mean 0.016 eV in r²SCAN+rVV10 (1.4% of their mean size), by 0.009 eV or less in HSE06-D3(BJ) and RPBE (under 1%), and by 0.031 eV in rev-vdW-DF2 (3%). In the 38 quickest of 64 cases that were repeated whole, r²SCAN+rVV10's values differed by a median 0.013 eV (1%). But three of those searches ended with another path or site, and had values up to fourfold, or 1.5 eV, apart. RPBE has no dispersion term, so can put a state that dispersion binds, as it does a large adsorbed molecule, far too high. The methods' agreement is therefore also counted without it."], "members": [{"member": "GaP, at two bonded surface atoms (bare Ga and bare P)", "note": "In its lowest product a fragment is also bonded to a further atom of the surface, and other members may have missed such a form.", "r²SCAN+rVV10": -1.68, "HSE06-D3(BJ)": -1.89, "rev-vdW-DF2": -1.5, "RPBE": -0.53}, {"member": "InP, at two bonded surface atoms (bare In and bare P)", "note": "In its lowest product a fragment is also bonded to a further atom of the surface, and other members may have missed such a form.", "r²SCAN+rVV10": -1.42, "HSE06-D3(BJ)": -1.59, "rev-vdW-DF2": -1.24, "RPBE": -0.36}], "agreement": {"margin": 0.03, "all methods but RPBE": {"on_each_member's_sign": {"agree": 2, "disagree": 0}, "on_each_pair's_order": {"agree": 1, "disagree": 0}}, "all methods": {"on_each_member's_sign": {"agree": 2, "disagree": 0}, "on_each_pair's_order": {"agree": 1, "disagree": 0}}, "HSE06-D3(BJ) against r²SCAN+rVV10": {"on_each_member's_sign": {"agree": 2, "disagree": 0}, "on_each_pair's_order": {"agree": 1, "disagree": 0}, "mean_difference": -0.19, "mean_absolute_difference_as_percent_of_the_mean_size": 12.3, "mean_absolute_difference_in_changes_between_members_as_percent_of_their_mean_size": 15.4}, "rev-vdW-DF2 against r²SCAN+rVV10": {"on_each_member's_sign": {"agree": 2, "disagree": 0}, "on_each_pair's_order": {"agree": 1, "disagree": 0}, "mean_difference": 0.18, "mean_absolute_difference_as_percent_of_the_mean_size": 11.6, "mean_absolute_difference_in_changes_between_members_as_percent_of_their_mean_size": 0.0}, "RPBE against r²SCAN+rVV10": {"on_each_member's_sign": {"agree": 2, "disagree": 0}, "on_each_pair's_order": {"agree": 1, "disagree": 0}, "mean_difference": 1.1, "mean_absolute_difference_as_percent_of_the_mean_size": 71.3, "mean_absolute_difference_in_changes_between_members_as_percent_of_their_mean_size": 34.6}}}]}